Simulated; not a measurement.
{"formula": "Rb2HfI5Br", "space_group": "I4mm", "property": "relaxed structure and formation energy", "method": {"name": "r²SCAN+rVV10", "program": "our DFT code"}, "notes": ["A learned potential took the relaxation's first steps, and DFT finished it. No distortion of lower symmetry was looked for, except any that an order of spins or orbitals brings, so the crystal may be unstable against one.", "The values with spin–orbit coupling rest on a further run, with no atom moved. All the others leave it out. In our tests on six compounds, our DFT code and VASP differed by 0.01 eV per atom on average in the coupling's effect on the formation energy.", "The hull is built from a list of measured and predicted phases of these elements, in the same method. Most of those were relaxed by a learned potential and then loosely by DFT, which in a few left the potential's cell as it was.", "In our tests the cohesive energies of 22 transition metals missed by 0.4 eV per atom on average, and a compound carries its elements' errors in proportion.", "A label such as I1 counts that element's sites, in the structure's order.", "The formation energy is relative to bcc Rb, hcp Hf, solid I₂ and solid Br₂.", "Our list of phases has no other structure of this formula, so none was compared.", "The gap of a halide in r²SCAN+rVV10 is typically 25 to 35% too narrow, by our tests.", "With spin–orbit coupling a gap in r²SCAN+rVV10 is usually too narrow, so it needn't be nearer the real one than the gap without."], "values": {"formation_energy_eV_per_atom": -1.457, "energy_above_hull_meV_per_atom": 12, "cohesive_energy_eV_per_atom": 3.36, "band_gap_eV": 2.31, "gap_is_direct": true, "least_direct_gap_eV": 2.31, "density_g_per_cm3": 4.84, "volume_Å3_per_atom": 40.57, "magnetic_order": "none", "formation_energy_with_spin_orbit_eV_per_atom": -1.444, "band_gap_with_spin_orbit_eV": 2.05, "least_direct_gap_with_spin_orbit_eV": 2.05, "dimensions_of_bonding": 3, "is_polar": true, "nearest_neighbours_Å": {"Hf–Br": 2.58, "Hf–I": 2.83, "Rb–I": 3.99}, "neighbours": {"Rb": "10 I (8 at 3.99 and 2 at 4.06 Å) and 2 Br at 4.07 Å [RbI₁₀Br₂ cuboctahedron]", "Hf": "1 Br at 2.58 Å and 5 I (1 at 2.83 and 4 at 2.85 Å) [HfBrI₅ octahedron]", "I1": "1 Hf at 2.83 Å and 4 Rb at 4.06 Å", "I2": "1 Hf at 2.85 Å and 4 Rb at 3.99 Å", "Br": "1 Hf at 2.58 Å and 4 Rb at 4.07 Å"}, "lowest_mixture_of_other_formulas": [{"formula": "Rb2HfI6", "space_group": "P2_1/c", "share_of_atoms": 0.833, "formation_energy_eV_per_atom": -1.39, "structure_is_from": "Alexandria"}, {"formula": "Rb2HfBr6", "space_group": "Fm-3m", "share_of_atoms": 0.167, "formation_energy_eV_per_atom": -1.863, "structure_is_by_analogy": true}], "energy_above_that_mixture_meV_per_atom": 12}, "structure": {"cell": {"a": 8.13, "c": 11.049}, "sites": [["Rb", "4b", 0, 0.5, 0], ["Hf", "2a", 0, 0, 0.245], ["I", "2a", 0, 0, 0.5012], ["I", "8c", 0.2475, 0.2475, 0.2501], ["Br", "2a", 0, 0, 0.0115]], "relaxed_in": "r²SCAN+rVV10", "before_relaxation": {"source": "a calculated one from the Alexandria database", "space_group": "I4mm", "cell": {"a": 8.364, "c": 11.388}, "sites": [["Rb", "4b", 0, 0.5, 0], ["Hf", "2a", 0, 0, 0.2463], ["I", "2a", 0, 0, 0.4973], ["I", "8c", 0.2424, 0.2424, 0.2504], ["Br", "2a", 0, 0, 0.0189]]}}, "notes_on_the_results": {"notes": ["No moments survive from a start with parallel spins.", "The band gap is direct, at Γ. The conduction bands are as low at the zone-boundary point k = (0, 0, 1), to within 0.01 eV. Here k is in the reciprocal axes of the conventional cell."], "on_the_method": {"known_error": "On compounds with a large volume per atom in our tests, it missed measured formation enthalpies by 0.06 eV per atom and volumes by 1.7% on average. Its competing phases and elements may have used any of our builds. Put on one zero, their energies agreed within 0.13 meV per atom in nine of ten, but about one magnetic run in fifty ended in another state."}}, "run_times": {"relaxation_and_ground_state": ["The learned potential PET-MAD, first guess at the structure, which DFT may not use (9 atoms): 19 s on 4 vCPUs (AMD EPYC).", "Our DFT code, r²SCAN+rVV10 single point, 2 runs (9 atoms): 12 s (16 k-points) and 22 s (3×3×3 k-mesh, spin-polarised) on 4 vCPUs (Intel Xeon).", "Our DFT code, r²SCAN+rVV10 relaxation (9 atoms, 3×3×3 k-mesh, 7 steps): 51 s on 4 vCPUs (Intel Xeon).", "Our DFT code, r²SCAN+rVV10 relaxation (9 atoms, 5×5×5 k-mesh, 2 steps): 9 s on 16 vCPUs (Intel Xeon).", "Our DFT code, r²SCAN+rVV10 single point with band energies, 2 runs (9 atoms, 3×3×3 k-mesh): 17 s (bands at 21 k-points) and 24 s (bands at 30 k-points) on 4 vCPUs (Intel Xeon).", "Our DFT code, r²SCAN+rVV10+SOC single point with band energies, 2 runs (9 atoms, 16 k-points): 12 s (bands at 8 k-points) and 13 s (with a search for the band edges over many further k-points) on 16 vCPUs (Intel Xeon).", "Together these used 19 vCPU-minutes."]}}